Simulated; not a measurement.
{"property": "capture of carriers at a defect's level", "host": "bixbyite In₂O₃", "formula": "In2O3", "space_group": "Ia-3", "defect": "Al on a site of In next to Ga on a site of In", "symbol": "Al_In–Ga_In", "level": "(+1/0)", "lies_on": "site 1 of In's 2 kinds (6 O at a mean 2.18 Å in the crystal) and site 2 of In's 2 kinds (6 O at a mean 2.19 Å in the crystal)", "series": ["Capture at the levels of Al_In–Ga_In in bixbyite In₂O₃", "Capture at the (+1/0) level of Al_In in bixbyite In₂O₃, alone and with a neighbouring defect", "Capture at the (+1/0) level of Ga_In in bixbyite In₂O₃, alone and with a neighbouring defect"], "method": "Every value is calculated by DFT, and not measured, in our plane-wave PAW DFT code. Each is under its method's name: the screened hybrid HSE06; DD-r²SCAN, which is r²SCAN with a share of 1/ε∞ = 0.232 of unscreened exact exchange; the middle-range hybrid HISS; or plain r²SCAN, whose gap is too narrow. The cell has 160 sites, on r²SCAN's lattice, with one mean-value k-point and smooth cutoffs centred on 510 eV (HSE06 and HISS) and 540 eV (DD-r²SCAN and r²SCAN). Each charge's start came from a search of many sites, shapes and spins in r²SCAN and HSE06, on an earlier build. HSE06 relaxed those starts. To find two states that a downhill path joins, one charge's structure is then given the other charge and relaxed. Each method relaxed both states at those spins, and followed each along the line through the minima, with closed shells kept unpolarised. Lower electronic states were searched for at both minima's structures, and not at the other points. The points take a looser SCF tolerance than the default, which moved a test's energy by under 0.2 meV. Where the carrier leaves its orbital on the defect, the difference of the two curves is extended as a straight line. Levels have Kumagai and Oba's correction (Phys. Rev. B 89, 195205), and count from that method's own band edges. The ions beyond the cell are added, as a second vibration that a point charge displaces, to the relaxation energies, Huang–Rhys factors, light, barriers and cross-sections. Cross-sections follow Alkauskas, Yan and Van de Walle (Phys. Rev. B 90, 075202), on each method's anharmonic curves. All take HSE06's electron–phonon coupling with the bands within 26 meV of the edge, uncorrected for the cell's charge, and a point charge's Sommerfeld factor at HSE06's harmonic mean mass. That analysis is by our own code. There is no spin–orbit coupling, dispersion term, vibrational entropy or narrowing of the gap by vibrations.", "lab_check": {"result": "This kind missed most of the marks that were set before it was compared with measurements. Only its levels passed. The figures are HSE06's, mostly for Si, Ge and GaN, and no gate oxide or silicon nitride was checked.", "levels": "Passed in HSE06 and DD-r²SCAN, and missed in the other two. 55 of 57 were found, and missed by 0.13 eV on average (10% of the gap), and by up to 0.67. DD-r²SCAN's missed by 0.13, HISS's by 0.18 and r²SCAN's by 0.28. Differences within a host missed by 0.14 eV, which is 90% of their mean size, though those over 0.2 eV had the right sign in 93% of pairs. The only three in oxides (Ga₂O₃ and ZnO) were all about 0.4 eV too shallow (34 to 71% of their depth). HSE06's gaps of GaN and AlN are 8% too narrow, and the other hybrids' 5 to 16% too wide. Oxides' gaps may be further off.", "relaxation_energies": "Missed. 20 were too large by 0.17 eV on average (53% of the measured mean), as an offset and not a factor, and the other hybrids' were larger still. In GaN about 0.07 eV of that comes from how the measured ones are defined. Changes within a host were good to 28%, and those over 0.1 eV had the right sign in 96% of pairs. Ten phonon energies were 37% too low, largely as they leave out the ions beyond the cell.", "light": "Missed. All 16 energies were too low, by 0.45 eV on average (17%; DD-r²SCAN's missed by 12% and HISS's by 11%) and by up to 1.3 in ZnO, though changes over 0.2 eV within a host all had the right sign. Ten widths in GaN were within 11% on average, but their order was unreliable.", "cross_sections": "Missed badly. 30 of 44 got a value. The 16 that release under three times their relaxation energy were off by a median factor of 10, and by up to 10⁵. The other 14 were off by a median factor of about 6,000, and by up to 10¹⁰ or more, nearly all too low, as were all 7 at attractive centres.", "barriers": "Missed. The cross-sections' own had a value for only 11, which missed by 0.02 eV on average, or as much as their size. Of the 16 classical barriers on the curves, 8 were under 0.1 eV, and the rest were 0.12 to 2.3 eV. So a high barrier or a small cross-section here doesn't show that the real capture is slow."}, "known_error": "A random sample, of 69 levels of 25 defects, was repeated in HSE06 in a cell about twice as large, at one k-point. In gaps over 2 eV the levels moved by 0.3% of the gap on average, the relaxation energies by 1.5% of their mean and the barriers by 5% of theirs. In narrower gaps those were 1.3%, 7% and 27%, the last mostly in a few cases. Cross-sections typically moved under twofold, but at worst by over 10⁵ (in Ge). By the later, fuller set of those repeats, about one in nine distances between the minima, and one in seven Huang–Rhys factors, moved by 10% or more. Searching 26 crossings in all coordinates changed their barriers by about 20% of their mean, and lowered 5 by over 0.1 eV. In a small cell, VASP's HSE06 repeated 172 sums of the two relaxation energies to 0.3% of their mean in the wider gaps, and to 0.5% in the narrower. In one more it ended in another electronic state, and was 55% higher. A barrier that rests on an extended curve is rough. Searching 61 defects again, with three times the random moves, found a lower state at 7 of their 183 stable charges (4%).", "definitions": "Q is the mass-weighted distance along the straight line from the higher charge's minimum (x = 0) to the lower's (x = 1). A charge's relaxation energy is its energy at the other's structure above its own minimum. Its phonon energy is from the cell's curvature along Q about that minimum, and its Huang–Rhys factor counts the phonons in its relaxation. A barrier on the curves is the least classical energy at which the two states meet, with the carrier at its band's edge. Tunnelling or a crossing off the line can make a real activation energy far lower, and a repulsive centre's field adds to it. Marcus's is (released − λ)²/4λ, for the mean relaxation energy λ, where the two are within twofold. A capture is inverted if it releases more than the final charge's relaxation energy. Light's energies are vertical ones, between the level and that band's edge. They're given where they lie in the gap and both charges keep the carrier on the defect, and don't show that it glows. A width is at half height, for a Gaussian. It takes one vibration along the line for all those in the cell, and so is narrower than they would give wherever soft and stiff ones both take part. A cross-section is for direct capture by many phonons alone, into one final structure, and is the coefficient over √(3kT/m), with the density-of-states mass. It leaves out capture through excited or hydrogen-like states, other vibrations, Auger capture and light, so a real one can be far larger. The carrier is taken to be in its band, though many oxides trap holes by themselves. A host's atom between the sites, with an empty site beside it, has sometimes just swung aside by about 1 Å, with its bonds whole. A small v is a vacancy.", "notes_with_values_in_HSE06_unless_they_name_another_method": ["In this host HSE06 traps a hole with no defect, about 0.12 eV from its band's edge. So a defect binds one only by as much as its level is deeper than that.", "Some of these results are doubtful; see the notes after them."], "band_gap_eV": {"HSE06": 2.6, "DD-r²SCAN": 3.52, "HISS": 3.55, "r²SCAN": 1.67}, "level_above_valence_band_eV": {"HSE06": 0.67, "DD-r²SCAN": 1.24, "HISS": 1.21, "r²SCAN": 0.04}, "distance_between_the_minima_u½Å": {"HSE06": 3.6, "DD-r²SCAN": 3.72, "HISS": 3.79, "r²SCAN": 3.25}, "longest_move_of_an_atom_Å": {"HSE06": 0.37, "DD-r²SCAN": 0.39, "HISS": 0.4, "r²SCAN": 0.31}, "part_of_each_relaxation_energy_from_ions_beyond_the_cell_eV": 0.22, "states": [{"charge": 1, "net_spin_μB": 1, "structure_in_HSE06": "One Al lies on a 6-fold site of In, with 6 O at 1.91 to 2.05 Å. One Ga lies on a 6-fold site of In, with 5 O at 1.91 to 2.06 Å. Those two atoms are 3.56 Å apart.", "relaxation_is_a_rough_one_from_an_extended_curve_in": "HSE06, DD-r²SCAN and r²SCAN", "relaxation_energy_eV": {"HSE06": 1.07, "DD-r²SCAN": 1.35, "HISS": 1.41, "r²SCAN": 0.83}, "phonon_energy_meV": {"HSE06": 28, "DD-r²SCAN": 30, "HISS": 31, "r²SCAN": 22}, "Huang_Rhys_factor": {"HSE06": 33.0, "DD-r²SCAN": 41.0, "HISS": 42.0, "r²SCAN": 30.0}}, {"charge": 0, "net_spin_μB": 0, "structure_in_HSE06": "One Al lies on a 6-fold site of In, with 6 O at 1.97 to 2.02 Å. One Ga lies on a 6-fold site of In, with 6 O at 1.98 to 2.15 Å. Those two atoms are 3.24 Å apart.", "relaxation_energy_eV": {"HSE06": 1.3, "DD-r²SCAN": 1.39, "HISS": 1.47, "r²SCAN": 1.01}, "phonon_energy_meV": {"HSE06": 31, "DD-r²SCAN": 31, "HISS": 31, "r²SCAN": 29}, "Huang_Rhys_factor": {"HSE06": 38.0, "DD-r²SCAN": 41.0, "HISS": 43.0, "r²SCAN": 30.0}}], "electron_capture": {"reaction": "Al_In–Ga_In(+1) + e⁻ → Al_In–Ga_In(0)", "centre": "attractive", "energy_released_eV": {"HSE06": 1.94, "DD-r²SCAN": 2.28, "HISS": 2.33, "r²SCAN": 1.63}, "Marcus's_barrier_eV": {"HSE06": 0.12, "DD-r²SCAN": 0.15, "HISS": 0.14, "r²SCAN": 0.14}, "emitted_light_eV": {"HSE06": 0.64, "DD-r²SCAN": 0.89, "HISS": 0.87, "r²SCAN": 0.61}, "its_width_at_0_K_eV": {"HSE06": 0.46, "DD-r²SCAN": 0.47, "HISS": 0.48, "r²SCAN": 0.44}, "doubts_on_the_cross_section": "An attractive centre often captures much faster through its hydrogen-like states.", "direct_multiphonon_cross_section_at_300_K_cm²": {"HSE06": 9.3e-17, "DD-r²SCAN": 9.5e-18, "HISS": 1.4e-17, "r²SCAN": 1.1e-16}, "its_range_among_the_hybrids_in_decades": 1.0, "in_HSE06": {"coupling_eV_per_u½Å": 0.019, "coupling_taken_at": "Al_In–Ga_In(+1)", "Sommerfeld_factor_at_300_K": 7.3, "coefficient_at_300_K_cm³_per_s": 2.3e-09, "cross_section_cm²": {"150 K": 5.8e-17, "450 K": 1.3e-16}, "its_activation_energy_near_300_K_eV": 0.02}}, "hole_capture": {"reaction": "Al_In–Ga_In(0) + h⁺ → Al_In–Ga_In(+1)", "centre": "neutral", "energy_released_eV": {"HSE06": 0.67, "DD-r²SCAN": 1.24, "HISS": 1.21, "r²SCAN": 0.04}, "barrier_rests_on_an_extended_curve_in": "HSE06, DD-r²SCAN, HISS and r²SCAN", "barrier_on_the_curves_eV": {"HSE06": 0.06, "DD-r²SCAN": 0.0, "HISS": 0.02}, "Marcus's_barrier_eV": {"HSE06": 0.06, "DD-r²SCAN": 0.0, "HISS": 0.01, "r²SCAN": 0.21}, "absorbed_light_that_frees_the_carrier_eV": {"HSE06": 1.97, "DD-r²SCAN": 2.63, "HISS": 2.68, "r²SCAN": 1.06}, "direct_multiphonon_cross_section_at_300_K_cm²": {"HSE06": 1.1e-15, "DD-r²SCAN": 7.2e-15, "HISS": 3e-15, "r²SCAN": 1.6e-18}, "its_range_among_the_hybrids_in_decades": 0.8, "in_HSE06": {"coupling_eV_per_u½Å": 0.0097, "coupling_taken_at": "Al_In–Ga_In(+1)", "Sommerfeld_factor_at_300_K": 1.0, "coefficient_at_300_K_cm³_per_s": 5.6e-09, "cross_section_cm²": {"150 K": 7.9e-16, "450 K": 1.2e-15}, "its_activation_energy_near_300_K_eV": 0.01}}, "agreement_between_methods": {"the_level_lies": {"in the gap's lower half": "HSE06, DD-r²SCAN, HISS and r²SCAN"}, "the_lower_barrier_on_the_curves_is": {"the hole's": "HSE06, DD-r²SCAN and HISS", "the electron's": "r²SCAN"}, "the_electron's_capture_is": {"inverted": "HSE06, DD-r²SCAN, HISS and r²SCAN"}, "the_hole's_capture_is": {"not inverted": "HSE06, DD-r²SCAN, HISS and r²SCAN"}, "range_of_λ_among_the_hybrids_as_percent_of_its_mean": 19}, "atoms_in_HSE06": {"orbital_that_takes_the_carrier": "By Löwdin's projections at x = 0.5 and one k-point, which can make like atoms differ, it has 58% on O5 (mostly p), 15% on O10 (mostly p) and 7% on O11 (mostly p), and 3% on the half of the atoms that is furthest from the defect.", "bonds_and_near_distances_that_change_most_Å_from_+1_to_0": ["O5–Ga1 2.717 → 2.135", "In2–O10 2.358 → 2.166", "O1–Ga1 1.912 → 2.060", "In1–O5 2.347 → 2.231", "O2–Al1 1.913 → 2.011", "O10–Ga1 2.061 → 2.153"], "columns": "atom | place at x = 0, in Å from the defect's middle | move to x = 1, in Å | moments at x = 0 and 1, in μB | Bader charges likewise", "nearest_atoms": ["Al1 | 0.06 -1.34 1.17 | 0.01 0.10 -0.09 | 0.01 0.00 | 2.58 2.58", "Ga1 | -0.06 1.34 -1.17 | 0.12 -0.12 0.14 | 0.00 0.00 | 1.97 1.99", "O1 | -0.88 2.32 -2.59 | 0.03 -0.03 0.06 | 0.00 0.00 | -1.33 -1.32", "O2 | -1.24 -2.54 1.91 | 0.00 0.01 0.00 | 0.00 0.00 | -1.43 -1.41", "O3 | 1.33 -2.13 2.42 | 0.01 0.04 -0.03 | 0.02 0.00 | -1.41 -1.41", "O4 | 0.98 0.22 -2.40 | -0.02 0.00 -0.08 | 0.01 0.00 | -1.31 -1.32", "O5 | 1.47 -0.15 0.51 | -0.17 0.20 -0.25 | 0.76 0.00 | -0.91 -1.42", "O6 | -0.76 0.00 2.39 | 0.00 0.02 -0.02 | 0.00 0.00 | -1.41 -1.41", "O7 | 1.33 2.56 -0.41 | 0.04 0.14 0.01 | 0.01 0.00 | -1.31 -1.32", "O8 | 0.89 -2.59 -0.16 | -0.01 0.03 0.00 | 0.00 0.00 | -1.40 -1.41", "O9 | -1.31 2.40 0.06 | 0.06 -0.06 0.04 | 0.00 0.00 | -1.31 -1.31", "O10 | -0.95 -0.28 -0.26 | -0.21 -0.10 -0.01 | 0.10 0.00 | -1.36 -1.41", "In1 | 2.19 -1.28 -1.41 | -0.02 0.08 0.05 | 0.00 0.00 | 1.97 1.96", "In2 | -2.75 -1.27 -1.42 | -0.02 -0.01 0.01 | 0.00 0.00 | 1.96 1.97", "O11 | 3.69 0.07 2.04 | 0.04 0.00 0.02 | 0.06 0.00 | -1.29 -1.31"]}, "curves_in_HSE06": {"columns": "x | Q in u½Å | the cell's energy in eV above its own minimum, of Al_In–Ga_In(+1) | of Al_In–Ga_In(0). Brackets mark a point that the curve leaves out, as one charge's electrons are changing their state there or before it, and a dash one that wasn't obtained.", "points": ["-1.37 | -4.94 | 2.607 | 5.594", "-1.02 | -3.67 | 1.407 | 4.087", "-0.68 | -2.45 | 0.611 | 2.869", "-0.35 | -1.28 | 0.160 | 1.902", "0.00 | 0.00 | 0.000 | 1.078", "0.25 | 0.90 | 0.072 | 0.633", "0.50 | 1.80 | 0.265 | 0.299", "0.75 | 2.70 | 0.520 | 0.081", "1.00 | 3.60 | (0.703) | 0.000", "1.34 | 4.80 | (0.905) | 0.199", "1.56 | 5.62 | – | 0.662", "1.77 | 6.36 | – | 1.475", "1.95 | 7.01 | – | 2.690"]}, "host_crystal": {"primitive_cell_Å": ["5.0785 5.0785 5.0785", "5.0785 -5.0785 -5.0785", "-5.0785 5.0785 -5.0785"], "supercell_matrix": [[-1, 1, 0], [-1, -1, -2], [-1, -2, -1]], "nearest_image_Å": 14.4, "means_over_directions_in_r²SCAN": {"optical_permittivity": 4.31, "static_permittivity": 10.5, "mean_longitudinal_optical_phonon_meV": 70}, "masses_of_one_band_and_valley_in_HSE06": {"electron": {"density_of_states": 0.22, "harmonic_mean": 0.22}, "hole": {"density_of_states": 5.0, "harmonic_mean": 4.4}}}, "notes_on_the_results": {"notes_with_values_in_HSE06_unless_they_name_another_method": ["In the search for starts this pair at 0 lay above its separated parts at every Fermi level, so there it isn't bound, and would last only while they can't move.", "In HISS the carrier changes its orbital on the defect between the minima. The curves keep to one orbital, so barriers beyond that change are less sure."]}, "run_times": ["HSE06 relaxation and search for lower electronic states in our DFT code, 3 runs (160 atoms): 26 to 36 s each on one H100.", "HSE06 in our DFT code: both charges' relaxations, the points of both curves, and the searches for lower electronic states (160 atoms): 229 s on one H100.", "HSE06 relaxation of the perfect supercell, and band edges in the primitive cell, in our DFT code (160 atoms): 18 s on one H200.", "HSE06 electron–phonon couplings with the band edges in our DFT code (160 atoms): 243 s on one H100.", "DD-r²SCAN in our DFT code: both charges' relaxations, the points of both curves, and the searches for lower electronic states (160 atoms): 365 s on one H100.", "DD-r²SCAN relaxation of the perfect supercell, and band edges in the primitive cell, in our DFT code (160 atoms): 17 s on one H100.", "HISS in our DFT code: both charges' relaxations, the points of both curves, and the searches for lower electronic states (160 atoms): 372 s on one H100.", "HISS relaxation of the perfect supercell, and band edges in the primitive cell, in our DFT code (160 atoms): 38 s on one H200.", "r²SCAN in our DFT code: both charges' relaxations, the points of both curves, and the searches for lower electronic states (160 atoms): 1,098 s on 32 vCPUs (AMD EPYC 9755).", "r²SCAN relaxation of the perfect supercell, and band edges in the primitive cell, in our DFT code (160 atoms): 28 s on 32 vCPUs (AMD EPYC)."]}